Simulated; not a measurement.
{"material": "amorphous SiO₂/largely crystalline HfO₂ with an oxide layer of 75% Sc and 25% Ge", "family": "dipole layers between amorphous silica and largely crystalline hafnia", "design": {"dopant": "Ge", "codopant": "Sc", "share": 75}, "added_cations_1e14_per_cm2": {"Ge": 1.81, "Sc": 5.44}, "method": "Learned potentials made this structure. NEP89 quenched the two films, and PET-MAD relaxed them, and then, with every mass set to 25 u, melted the middle of the stack at 5000 K, held it at 3200 K for 4.5 ps, cooled it to 1400 K in 9 ps and then to 100 K, and relaxed it. r²SCAN at 500 eV (PAW, Γ point, dipole correction) then relaxed it for up to 12 steps, towards 0.12 eV/Å. Atoms tagged 0 stayed where the potentials put them, and those tagged 2 moved as one body. The undoped stacks' and crystalline oxides' values were calculated beforehand in the DFT code, with the same PAW files. A threshold shift is the vacuum step of a blank, which is the same stack with a layer of HfO₂, less this stack's.", "check_against_measurements": "This method missed its check: for six elements, differences between mean shifts were 0.32 V off, where 0.25 was allowed and predicting no change gives 0.44. That supports a large change's direction, and not its size. The other quantities are unchecked. No measured shift was compared for Ge. Measured with Sc alone, in other stacks: −0.05 V for a whole film of its oxide, with fixed charge taken out (Adachi et al., ECS Transactions 11(4), 157, 2007).", "limits": "There is no silicon channel, gate metal or fixed charge, and the layer was put at the interface by hand. The potentials have no explicit long-range electrostatics. PET-MAD's energies favour large dipoles more than r²SCAN's do, so it probably exaggerates differences between layers. The slab's free faces can set its gap. The melt's height is fixed by an assumed volume for each oxide, which the added thickness mostly repeats.", "note": "This is one small glass. Its step scatters from glass to glass by 0.6 to 1.2 V, depending on the layer, so only the mean of many is a prediction. A state's shares are as the DFT code divides it among the atoms, and another division would give other shares.", "zero_of_the_shifts": "The blank only adds HfO₂ to HfO₂, which should shift nothing, yet its vacuum step lies 0.26 ± 0.05 V from that of the stack with no layer, for an unknown cause. So the zero of these shifts is unsure by about that much, and those from the blank were mostly more negative than the measured ones. This layer's mean shift is negative from the blank and positive from the stack with no layer, so the calculation doesn't show which way it moves a threshold.", "threshold_shift_of_all_cells_V": {"mean": -0.05, "standard_error": 0.074, "cells": 128, "mean_from_the_stack_with_no_layer": 0.215}, "r2SCAN": {"vacuum_step_hafnia_less_silica_eV": -0.713, "slab_gap_eV": 3.875, "highest_filled_state_shares": {"Si": 0.0, "O": 0.95, "Hf": 0.05, "Sc": 0.0, "Ge": 0.0}, "lowest_empty_state_shares": {"Si": 0.0, "O": 0.53, "Hf": 0.19, "Sc": 0.03, "Ge": 0.25}, "threshold_shift_V": -0.248, "largest_force_left_eV_per_angstrom": 0.117, "dopants": {"Ge": {"effective_coordination_number": 4.03, "oxygen_bond_angstrom": 1.79, "share_of_its_oxygens_on_Si": 0.0, "share_of_its_oxygens_on_Hf": 0.86}, "Sc": {"effective_coordination_number": 4.79, "oxygen_bond_angstrom": 2.051, "share_of_its_oxygens_on_Si": 0.41, "share_of_its_oxygens_on_Hf": 0.64}}, "Si_O_Si_bridges": 43, "oxygens_on_one_Si": 11, "O_O_bonds": 0}, "structure_from_the_learned_potentials": {"cell_angstrom": [10.5, 10.5, 29.0], "elements": "Si O Si O O Si Si O Si O O O O Si O Si O O O O Si O Si O O Si Si Si O O O O Si O O Si O O O Si O O O Si O Si O O O O O O O Si Si O O O O O O O Si Si Si O Si O O Si O O Hf Hf Hf Hf Hf O O O Hf Hf O Hf Hf O O O O O O Hf O O O O O O Hf Hf O Hf O O O O O O Hf O O O Hf O Hf O Hf Hf O O O O O Hf O Hf O O O O O Hf Hf O Hf Hf O O O O O O O O O O Sc O O O O Sc Ge O O O Ge O Sc O O Sc Sc O Sc", "tags": "111100101001000000000101111000010101001010100010101100110001111111110011222122222111221121121212111112121112121222121121221212121221122121112122111111111111111111111", "positions_angstrom": [[7.398, 4.858, 9.282], [5.722, 1.858, 11.943], [1.947, 1.538, 11.268], [3.446, 8.144, 12.382], [0.617, 8.298, 5.952], [5.634, 7.336, 8.633], [5.962, 3.44, 11.702], [6.863, 6.361, 9.082], [3.006, 7.31, 13.732], [8.092, 10.269, 8.028], [0.619, 5.64, 6.088], [4.819, 7.794, 9.972], [3.835, 1.949, 5.462], [0.667, 4.243, 6.918], [4.625, 6.351, 7.807], [8.202, 0.136, 6.434], [4.425, 3.103, 7.703], [7.179, 9.641, 5.622], [0.771, 4.534, 8.516], [8.822, 2.155, 8.662], [4.677, 1.736, 8.542], [6.486, 3.912, 10.245], [8.435, 2.931, 7.296], [2.345, 8.802, 10.063], [6.838, 4.12, 12.844], [3.312, 3.798, 10.508], [4.66, 0.652, 12.244], [1.352, 7.004, 6.548], [7.817, 1.752, 6.311], [5.42, 7.312, 5.46], [9.778, 3.491, 6.596], [10.345, 9.805, 10.565], [3.579, 0.453, 6.105], [8.839, 1.653, 12.64], [2.006, 3.444, 6.485], [3.767, 8.671, 10.865], [9.753, 10.49, 5.954], [1.272, 7.04, 8.181], [4.124, 7.366, 14.961], [5.799, 8.831, 6.027], [4.557, 10.1, 11.012], [2.869, 7.014, 5.999], [3.136, 1.273, 12.35], [7.788, 0.97, 9.077], [6.238, 1.427, 8.866], [0.658, 9.84, 6.45], [8.816, 5.141, 10.0], [2.009, 0.063, 5.895], [0.597, 6.19, 10.61], [0.725, 9.852, 8.059], [8.154, 0.527, 10.562], [9.089, 9.772, 12.842], [3.978, 0.544, 7.683], [3.627, 3.347, 6.308], [0.502, 7.311, 15.597], [1.934, 0.792, 9.854], [5.976, 8.555, 7.62], [4.214, 4.76, 5.709], [7.401, 4.099, 7.819], [1.948, 3.199, 11.207], [9.024, 6.679, 12.361], [3.951, 2.412, 9.883], [9.7, 5.682, 11.259], [1.421, 5.805, 9.278], [9.433, 0.348, 11.634], [4.384, 4.07, 11.756], [1.146, 9.861, 9.628], [9.813, 4.416, 12.278], [4.566, 9.791, 5.544], [4.319, 6.324, 6.204], [0.513, 1.201, 11.917], [2.896, 5.174, 9.751], [6.853, 4.42, 22.008], [9.441, 2.666, 23.106], [4.19, 9.669, 23.099], [3.027, 0.606, 17.714], [9.443, 9.666, 23.104], [8.294, 0.92, 23.532], [5.444, 6.167, 21.523], [2.723, 6.169, 21.719], [1.607, 4.42, 22.01], [5.211, 6.077, 19.278], [7.078, 2.542, 17.871], [5.737, 2.663, 19.427], [9.44, 6.165, 23.106], [5.484, 4.422, 23.483], [9.108, 9.136, 18.689], [6.472, 4.546, 19.93], [0.234, 7.922, 23.472], [3.225, 6.373, 18.935], [9.877, 6.016, 18.384], [1.607, 7.92, 22.003], [4.948, 3.982, 18.032], [8.293, 4.42, 23.534], [3.74, 9.711, 16.274], [0.234, 4.415, 23.48], [10.047, 5.992, 15.301], [6.772, 0.903, 19.923], [1.11, 6.163, 19.147], [8.2, 8.99, 16.959], [9.774, 1.492, 19.18], [6.856, 7.914, 22.004], [1.203, 8.004, 19.881], [2.72, 2.672, 21.722], [1.617, 0.971, 19.878], [1.467, 9.796, 17.733], [9.62, 3.382, 17.383], [0.196, 2.662, 21.524], [5.707, 3.183, 16.284], [7.974, 6.165, 21.712], [4.715, 4.553, 15.135], [5.441, 2.678, 21.523], [6.857, 0.919, 22.004], [2.72, 9.67, 21.711], [5.616, 9.768, 19.358], [5.483, 0.921, 23.471], [0.32, 9.755, 19.332], [5.924, 6.319, 15.583], [8.294, 7.912, 23.532], [1.315, 4.146, 19.734], [7.969, 2.671, 21.718], [3.044, 7.923, 23.53], [8.797, 0.593, 16.707], [4.191, 2.671, 23.109], [1.657, 3.371, 14.408], [1.604, 0.919, 22.005], [6.211, 7.834, 19.763], [3.043, 0.918, 23.53], [1.454, 7.042, 16.952], [0.192, 9.67, 21.519], [5.484, 7.92, 23.475], [5.533, 0.041, 15.523], [8.367, 4.98, 13.742], [3.043, 4.423, 23.54], [4.192, 6.17, 23.108], [3.33, 7.957, 17.229], [5.443, 9.665, 21.516], [6.342, 9.789, 17.433], [4.383, 1.177, 19.08], [3.801, 9.202, 18.747], [0.199, 6.165, 21.526], [7.166, 6.729, 14.089], [0.234, 0.914, 23.478], [7.966, 9.667, 21.722], [1.637, 2.236, 17.65], [9.282, 3.505, 14.693], [8.579, 8.213, 13.817], [5.004, 10.449, 13.626], [6.684, 1.702, 15.215], [0.013, 1.286, 14.78], [7.397, 9.53, 15.001], [8.555, 0.884, 14.491], [8.712, 1.918, 17.8], [1.577, 7.768, 14.441], [7.166, 4.669, 15.821], [2.766, 5.81, 13.241], [0.828, 2.482, 19.29], [4.35, 1.634, 16.341], [10.498, 2.739, 13.188], [9.822, 8.464, 15.599], [7.606, 7.055, 16.763], [3.318, 4.101, 13.75], [0.513, 2.734, 15.916], [5.078, 6.915, 17.358], [8.872, 5.348, 16.89]]}, "structure_after_r2SCAN": {"cell_angstrom": [10.5, 10.5, 29.0], "elements": "Si O Si O O Si Si O Si O O O O Si O Si O O O O Si O Si O O Si Si Si O O O O Si O O Si O O O Si O O O Si O Si O O O O O O O Si Si O O O O O O O Si Si Si O Si O O Si O O Hf Hf Hf Hf Hf O O O Hf Hf O Hf Hf O O O O O O Hf O O O O O O Hf Hf O Hf O O O O O O Hf O O O Hf O Hf O Hf Hf O O O O O Hf O Hf O O O O O Hf Hf O Hf Hf O O O O O O O O O O Sc O O O O Sc Ge O O O Ge O Sc O O Sc Sc O Sc", "tags": "111100101001000000000101111000010101001010100010101100110001111111110011222122222111221121121212111112121112121222121121221212121221122121112122111111111111111111111", "positions_angstrom": [[7.405, 4.865, 9.266], [5.714, 1.883, 11.893], [1.941, 1.559, 11.243], [3.422, 8.221, 12.314], [0.617, 8.298, 5.952], [5.634, 7.336, 8.633], [5.96, 3.464, 11.67], [6.863, 6.361, 9.082], [2.932, 7.353, 13.615], [8.092, 10.269, 8.028], [0.619, 5.64, 6.088], [4.821, 7.808, 9.958], [3.835, 1.949, 5.462], [0.667, 4.243, 6.918], [4.625, 6.351, 7.807], [8.202, 0.136, 6.434], [4.425, 3.103, 7.703], [7.179, 9.641, 5.622], [0.771, 4.534, 8.516], [8.822, 2.155, 8.662], [4.677, 1.736, 8.542], [6.491, 3.917, 10.214], [8.435, 2.931, 7.296], [2.35, 8.833, 10.001], [6.827, 4.151, 12.803], [3.312, 3.81, 10.477], [4.655, 0.673, 12.166], [1.352, 7.004, 6.548], [7.817, 1.752, 6.311], [5.42, 7.312, 5.46], [9.778, 3.491, 6.596], [10.35, 9.833, 10.544], [3.579, 0.453, 6.105], [8.824, 1.716, 12.551], [2.006, 3.444, 6.485], [3.764, 8.716, 10.803], [9.753, 10.49, 5.954], [1.272, 7.04, 8.181], [4.035, 7.387, 14.852], [5.799, 8.831, 6.027], [4.54, 10.156, 10.903], [2.869, 7.014, 5.999], [3.135, 1.288, 12.312], [7.788, 0.97, 9.077], [6.238, 1.427, 8.866], [0.658, 9.84, 6.45], [8.837, 5.152, 9.945], [2.009, 0.063, 5.895], [0.6, 6.216, 10.591], [0.725, 9.852, 8.059], [8.14, 0.499, 10.548], [9.112, 9.833, 12.822], [3.978, 0.544, 7.683], [3.627, 3.347, 6.308], [0.439, 7.384, 15.472], [1.914, 0.833, 9.819], [5.976, 8.555, 7.62], [4.214, 4.76, 5.709], [7.401, 4.099, 7.819], [1.949, 3.222, 11.188], [8.979, 6.744, 12.265], [3.935, 2.415, 9.867], [9.685, 5.728, 11.209], [1.421, 5.809, 9.268], [9.439, 0.381, 11.599], [4.388, 4.099, 11.71], [1.147, 9.889, 9.613], [9.789, 4.478, 12.234], [4.566, 9.791, 5.544], [4.319, 6.324, 6.204], [0.516, 1.217, 11.893], [2.897, 5.182, 9.723], [6.793, 4.505, 21.846], [9.38, 2.752, 22.944], [4.13, 9.754, 22.937], [2.979, 0.658, 17.55], [9.383, 9.751, 22.942], [8.234, 1.005, 23.37], [5.384, 6.253, 21.361], [2.662, 6.254, 21.557], [1.546, 4.505, 21.848], [5.174, 6.171, 19.131], [7.022, 2.618, 17.725], [5.667, 2.743, 19.27], [9.38, 6.25, 22.944], [5.424, 4.507, 23.321], [9.072, 9.187, 18.558], [6.42, 4.631, 19.765], [0.174, 8.007, 23.31], [3.186, 6.463, 18.781], [9.857, 6.103, 18.241], [1.547, 8.005, 21.841], [4.894, 4.045, 17.863], [8.232, 4.505, 23.372], [3.7, 9.764, 16.117], [0.173, 4.5, 23.318], [9.956, 6.082, 15.178], [6.716, 0.992, 19.757], [1.075, 6.243, 19.024], [8.145, 9.043, 16.849], [9.728, 1.534, 19.042], [6.796, 8.0, 21.842], [1.167, 8.088, 19.726], [2.66, 2.757, 21.561], [1.57, 1.049, 19.73], [1.4, 9.869, 17.565], [9.568, 3.45, 17.308], [0.135, 2.747, 21.362], [5.664, 3.237, 16.131], [7.914, 6.251, 21.55], [4.676, 4.611, 14.986], [5.381, 2.763, 21.361], [6.797, 1.005, 21.843], [2.659, 9.755, 21.549], [5.542, 9.859, 19.213], [5.423, 1.006, 23.309], [0.277, 9.834, 19.178], [5.859, 6.374, 15.448], [8.234, 7.997, 23.37], [1.274, 4.216, 19.581], [7.909, 2.756, 21.556], [2.983, 8.008, 23.368], [8.728, 0.657, 16.587], [4.13, 2.756, 22.947], [1.61, 3.438, 14.322], [1.544, 1.004, 21.843], [6.16, 7.925, 19.61], [2.983, 1.003, 23.368], [1.406, 7.103, 16.801], [0.132, 9.756, 21.357], [5.424, 8.005, 23.314], [5.502, 0.093, 15.409], [8.348, 5.049, 13.691], [2.983, 4.508, 23.378], [4.132, 6.255, 22.946], [3.281, 8.015, 17.073], [5.382, 9.75, 21.354], [6.29, 9.853, 17.305], [4.328, 1.248, 18.922], [3.735, 9.297, 18.582], [0.139, 6.25, 21.364], [7.099, 6.789, 13.968], [0.174, 1.0, 23.316], [7.906, 9.752, 21.56], [1.585, 2.304, 17.517], [9.275, 3.571, 14.624], [8.518, 8.259, 13.734], [5.016, 10.413, 13.508], [6.639, 1.754, 15.072], [-0.025, 1.352, 14.684], [7.352, 9.577, 14.888], [8.52, 0.923, 14.391], [8.65, 1.98, 17.687], [1.493, 7.814, 14.292], [7.124, 4.737, 15.683], [2.705, 5.864, 13.09], [0.767, 2.554, 19.138], [4.303, 1.695, 16.185], [10.479, 2.793, 13.11], [9.771, 8.543, 15.508], [7.552, 7.111, 16.642], [3.251, 4.159, 13.646], [0.45, 2.807, 15.814], [5.041, 7.004, 17.216], [8.803, 5.422, 16.804]]}, "run_times": ["melt and quench of 2 cells with the learned potential PET-MAD, 64 runs (165 atoms): 1,991 to 5,880 s each on 4 vCPUs (AMD EPYC, Intel Xeon).", "r²SCAN relaxation, 128 runs (165 atoms): 129 to 1,307 s each on 16 vCPUs (AMD EPYC, Intel Xeon).", "HSE06 single point, 4 runs (165 atoms): 437 to 1,139 s each on 16 vCPUs (AMD EPYC, Intel Xeon)."]}